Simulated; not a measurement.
{"formula": "La2Rh3CuGa4", "space_group": "P-4m2", "property": "electric field gradients and quadrupole couplings", "method": {"name": "r²SCAN", "program": "dft", "known_error": "In our tests on 74 crystals, 83 quadrupole couplings of various elements lay typically 10% from the measured ones, and within 25% four times in five, though small ones can be far off."}, "notes": ["The gradients are for atoms at rest. Vzz is the tensor's principal value of largest size. A coupling is the size of eQVzz/h, for the isotope's tabulated quadrupole moment Q (Stone, IAEA, INDC(NDS)-0833, 2021). A site's number counts its element's sites in the structure's order."], "structure": {"cell": {"a": 4.305, "c": 10.126}, "sites": [["La", "2g", 0, 0.5, 0.2455], ["Rh", "1a", 0, 0, 0], ["Rh", "2g", 0, 0.5, 0.6294], ["Cu", "1b", 0.5, 0.5, 0], ["Ga", "1c", 0.5, 0.5, 0.5], ["Ga", "1d", 0, 0, 0.5], ["Ga", "2g", 0, 0.5, 0.8778]], "relaxed_in": "r²SCAN", "starting_structure": "a calculated one from the Alexandria database"}, "values": {"sites": {"La": {"Vzz_1e21_V_per_m2": 3.32, "asymmetry": 0.42, "isotope": "139La", "quadrupole_coupling_size_MHz": 16.5, "highest_NQR_line_MHz": 3.47}, "Rh1": {"Vzz_1e21_V_per_m2": 3.76, "asymmetry": 0.0}, "Rh2": {"Vzz_1e21_V_per_m2": -4.66, "asymmetry": 0.03}, "Cu": {"Vzz_1e21_V_per_m2": 3.62, "asymmetry": 0.0, "Vzz_axis": "along c", "isotope": "63Cu", "quadrupole_coupling_size_MHz": 19.3, "highest_NQR_line_MHz": 9.64}, "Ga1": {"Vzz_1e21_V_per_m2": -1.31, "asymmetry": 0.0, "isotope": "69Ga", "quadrupole_coupling_size_MHz": 5.4, "highest_NQR_line_MHz": 2.7}, "Ga2": {"Vzz_1e21_V_per_m2": -1.9, "asymmetry": 0.0, "isotope": "69Ga", "quadrupole_coupling_size_MHz": 7.85, "highest_NQR_line_MHz": 3.92}, "Ga3": {"Vzz_1e21_V_per_m2": 3.14, "asymmetry": 0.65, "isotope": "69Ga", "quadrupole_coupling_size_MHz": 13.0, "highest_NQR_line_MHz": 6.95}}}, "ground_state": {"method": "r²SCAN", "program": "dft", "energy_above_hull_meV_per_atom": 53, "magnetic_order": "none"}, "notes_on_the_results": {"notes": ["By Löwdin's projections, Cu's d orbitals hold 9.69 electrons, and dxy + dx²−y² − (dxz + dyz)/2 − dz² is 0.00, with z along the axis of Vzz. These counts move charge from anions to cations, so they compare only between sites with like neighbours, and to about 0.03 electron. A positive imbalance makes Vzz more positive, but uneven p orbitals, which aren't counted, often outweigh it.", "At La, Rh1, Rh2, Ga1, Ga2 and Ga3, a coarser mesh of k-points may change the gradient by up to a quarter, or by 0.04 × 10²¹ V/m² where it is small."]}, "run_times": {"this_property": ["r²SCAN single point with electric field gradients (10 atoms, 2,250 k-points): 34 s on 16 vCPUs (AMD EPYC).", "r²SCAN single point with electric field gradients (10 atoms, 968 k-points): 70 s on 4 vCPUs (AMD EPYC).", "r²SCAN single point (10 atoms, 486 k-points): 51 s on 4 vCPUs (AMD EPYC).", "Together these used 17 vCPU-minutes."]}}